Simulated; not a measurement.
{"material": "amorphous SiO₂/largely crystalline HfO₂ with an oxide layer of 50% Dy and 50% Li", "family": "dipole layers between amorphous silica and largely crystalline hafnia", "design": {"dopant": "Li", "codopant": "Dy", "share": 50}, "added_cations_1e14_per_cm2": {"Dy": 3.63, "Li": 3.63}, "method": "Learned potentials made this structure. NEP89 quenched the two films, and PET-MAD relaxed them, and then, with every mass set to 25 u, melted the middle of the stack at 5000 K, held it at 3200 K for 4.5 ps, cooled it to 1400 K in 9 ps and then to 100 K, and relaxed it. r²SCAN in our DFT code at 500 eV (PAW, Γ point, dipole correction) then relaxed it for up to 12 steps, towards 0.12 eV/Å. Atoms tagged 0 stayed where the potentials put them, and those tagged 2 moved as one body. The undoped stacks' and crystalline oxides' values were calculated beforehand in our DFT code, with the same PAW files. A threshold shift is the vacuum step of a blank, which is the same stack with a layer of HfO₂, less this stack's. The learned potential is poor for open 4f shells, so it melted Y in place of Dy, and only the DFT relaxation tells the two apart. There Dy is trivalent, with its 4f electrons held in the core, so their levels are left out of the gap.", "check_against_measurements": "This method missed its check: for six elements, differences between mean shifts were 0.32 V off, where 0.25 was allowed and predicting no change gives 0.44. That supports a large change's direction, and not its size. The other quantities are unchecked. Measured with Dy alone, in other stacks: about −0.25 V from a 1 nm cap, of which an unknown share reached the interface (Van Elshocht et al., Journal of Vacuum Science and Technology B 27, 209, 2009). No measured shift was compared for Li.", "limits": "There is no silicon channel, gate metal or fixed charge, and the layer was put at the interface by hand. The potentials have no explicit long-range electrostatics. PET-MAD's energies favour large dipoles more than r²SCAN's do, so it probably exaggerates differences between layers. The slab's free faces can set its gap. The melt's height is fixed by an assumed volume for each oxide, which the added thickness mostly repeats.", "note": "This is one small glass. Its step scatters from glass to glass by 0.6 to 1.2 V, depending on the layer, so only the mean of many is a prediction. A state's shares are as our DFT code divides it among the atoms, and another division would give other shares.", "caution": "Some of these results are doubtful; see the notes after them.", "zero_of_the_shifts": "The blank only adds HfO₂ to HfO₂, which should shift nothing, yet its vacuum step lies 0.26 ± 0.05 V from that of the stack with no layer, for an unknown cause. So the zero of these shifts is unsure by about that much, and those from the blank were mostly more negative than the measured ones.", "threshold_shift_of_all_cells_V": {"mean": -0.614, "standard_error": 0.071, "cells": 128, "mean_from_the_stack_with_no_layer": -0.349}, "r2SCAN": {"vacuum_step_hafnia_less_silica_eV": -0.291, "slab_gap_eV": 4.022, "highest_filled_state_shares": {"O": 0.95, "Si": 0.0, "Hf": 0.04, "Dy": 0.01, "Li": 0.0}, "lowest_empty_state_shares": {"O": 0.66, "Si": 0.27, "Hf": 0.01, "Dy": 0.02, "Li": 0.04}, "threshold_shift_V": -1.567, "largest_force_left_eV_per_angstrom": 0.321, "dopants": {"Dy": {"effective_coordination_number": 5.16, "oxygen_bond_angstrom": 2.261, "share_of_its_oxygens_on_Si": 0.26, "share_of_its_oxygens_on_Hf": 0.68}, "Li": {"effective_coordination_number": 2.48, "oxygen_bond_angstrom": 1.878, "share_of_its_oxygens_on_Si": 0.82, "share_of_its_oxygens_on_Hf": 0.18}}, "Si_O_Si_bridges": 43, "oxygens_on_one_Si": 9, "O_O_bonds": 0}, "structure_from_the_learned_potentials": {"cell_angstrom": [10.5, 10.5, 28.0], "elements": "O O Si O Si O O O O O Si Si O O O O O O O Si O O Si O O O O O Si O O O O Si O Si O Si O O Si O O O Si O O O Si O Si Si Si Si Si O O O O O O O O O Si Si Si Si O Si O Si Hf O O O Hf Hf O O O O O O Hf Hf O O O O O O O O O O O O O O O Hf Hf O O Hf Hf O O Hf Hf O O O Hf O O Hf Hf Hf O Hf O O O O O Hf O O Hf Hf O Hf O O O O Hf Hf O O Hf Hf O Dy Li O Li Dy O Li Dy O O O Li O Dy O", "tags": "0001001101111000001110110011010100000101011001001011111111001111100000001122122121212221211112212222221121111222212211221121211222112111121211121111111111111111", "positions_angstrom": [[3.497, 2.172, 6.101], [4.709, 10.22, 8.428], [0.591, 2.062, 8.463], [7.429, 2.565, 9.188], [2.102, 1.363, 6.111], [1.678, 7.81, 5.003], [0.904, 2.266, 10.028], [2.983, 3.74, 10.953], [9.574, 1.588, 8.119], [8.69, 0.578, 10.381], [6.873, 4.033, 9.599], [8.594, 4.872, 12.1], [5.494, 3.955, 10.424], [1.025, 2.388, 5.446], [9.637, 4.157, 6.194], [4.038, 8.484, 5.655], [7.383, 0.137, 8.07], [5.687, 0.768, 6.261], [4.438, 5.447, 12.376], [4.482, 3.987, 11.679], [10.386, 6.039, 10.074], [10.448, 8.305, 8.736], [4.668, 0.998, 9.48], [7.959, 4.692, 10.606], [1.365, 6.654, 7.384], [8.922, 6.267, 7.815], [8.308, 7.722, 10.037], [2.374, 7.958, 9.661], [2.509, 8.99, 5.761], [9.185, 9.237, 12.204], [2.26, 10.498, 5.236], [3.276, 1.201, 10.3], [4.19, 7.248, 8.032], [8.236, 1.189, 8.938], [9.948, 6.637, 5.468], [6.011, 10.142, 7.402], [7.526, 5.428, 5.774], [3.946, 7.778, 9.506], [5.747, 3.474, 6.176], [3.988, 7.23, 14.216], [4.978, 2.168, 6.716], [8.541, 6.561, 12.412], [10.078, 4.031, 12.118], [4.911, 2.234, 8.359], [9.001, 5.64, 6.323], [7.267, 0.577, 12.656], [5.216, 6.1, 6.136], [1.629, 1.094, 7.66], [0.15, 2.692, 12.965], [0.963, 3.523, 7.823], [4.165, 5.634, 14.011], [9.526, 6.988, 9.175], [6.006, 10.179, 12.056], [2.257, 2.289, 10.937], [8.206, 7.996, 11.62], [4.855, 7.743, 10.703], [4.844, 2.839, 12.745], [0.35, 3.103, 14.491], [6.573, 4.87, 8.229], [2.074, 9.091, 7.314], [4.706, 10.009, 12.952], [5.719, 0.494, 10.618], [9.691, 1.395, 12.741], [1.628, 2.128, 12.42], [8.75, 0.334, 11.986], [6.244, 4.941, 6.622], [4.938, 7.596, 6.664], [1.471, 7.997, 8.309], [6.199, 8.6, 6.936], [1.042, 6.544, 5.785], [1.518, 5.007, 5.501], [0.704, 3.779, 6.221], [9.864, 8.954, 18.889], [1.108, 6.437, 15.606], [6.39, 6.515, 21.182], [9.89, 3.992, 20.992], [6.436, 3.756, 18.793], [8.14, 5.4, 21.474], [8.136, 9.279, 22.927], [8.124, 10.392, 19.372], [6.39, 3.991, 20.99], [9.916, 7.412, 17.464], [2.89, 6.515, 21.183], [9.569, 10.103, 17.237], [4.639, 5.401, 21.474], [1.138, 0.152, 21.459], [8.143, 6.84, 22.994], [6.674, 2.483, 16.985], [9.889, 1.272, 21.174], [6.415, 10.426, 17.34], [8.267, 6.816, 15.554], [2.336, 2.747, 16.788], [4.64, 5.095, 19.37], [4.637, 9.28, 22.931], [4.64, 6.839, 22.997], [1.187, 5.139, 19.372], [6.387, 9.243, 20.978], [4.638, 4.026, 22.943], [9.89, 6.518, 21.172], [4.637, 1.584, 22.988], [9.89, 9.246, 20.976], [6.39, 7.99, 22.564], [4.618, 6.409, 17.83], [4.638, 10.416, 19.31], [2.89, 9.241, 20.977], [7.879, 6.554, 17.48], [9.953, 3.639, 18.811], [1.15, 2.551, 19.082], [9.734, 2.238, 17.25], [1.138, 5.4, 21.472], [9.89, 7.988, 22.559], [1.14, 4.026, 22.944], [1.139, 1.584, 22.99], [6.152, 7.693, 17.296], [2.89, 7.989, 22.564], [2.888, 1.267, 21.172], [2.911, 4.694, 14.378], [4.834, 1.187, 17.196], [9.889, 2.734, 22.572], [6.389, 2.733, 22.57], [3.005, 7.726, 17.248], [1.505, 4.239, 15.675], [8.138, 4.026, 22.946], [4.588, 2.662, 18.596], [2.888, 3.991, 20.988], [4.58, 7.848, 19.252], [1.17, 9.543, 15.343], [4.638, 0.151, 21.458], [1.134, 6.839, 22.994], [6.389, 1.267, 21.176], [8.142, 1.13, 17.745], [2.775, 3.67, 18.805], [8.139, 1.584, 22.992], [2.928, 9.141, 18.88], [1.143, 10.355, 19.167], [6.285, 5.191, 17.401], [1.219, 7.906, 19.137], [1.138, 9.279, 22.93], [1.232, 6.443, 17.745], [8.139, 0.154, 21.458], [8.249, 5.107, 19.078], [8.031, 7.923, 19.014], [6.296, 9.06, 18.882], [2.889, 2.733, 22.568], [2.92, 5.172, 17.36], [1.022, 0.934, 17.183], [0.814, 4.684, 10.541], [8.091, 2.571, 19.178], [4.089, 1.258, 13.528], [10.12, 7.947, 15.32], [0.092, 4.714, 17.185], [4.773, 7.923, 12.545], [3.136, 8.906, 15.365], [6.747, 8.666, 11.985], [4.782, 1.504, 15.271], [7.736, 4.236, 13.302], [7.251, 5.905, 14.322], [3.193, 10.383, 17.149], [6.194, 3.073, 14.541], [5.486, 5.081, 14.775]]}, "structure_after_r2SCAN": {"cell_angstrom": [10.5, 10.5, 28.0], "elements": "O O Si O Si O O O O O Si Si O O O O O O O Si O O Si O O O O O Si O O O O Si O Si O Si O O Si O O O Si O O O Si O Si Si Si Si Si O O O O O O O O O Si Si Si Si O Si O Si Hf O O O Hf Hf O O O O O O Hf Hf O O O O O O O O O O O O O O O Hf Hf O O Hf Hf O O Hf Hf O O O Hf O O Hf Hf Hf O Hf O O O O O Hf O O Hf Hf O Hf O O O O Hf Hf O O Hf Hf O Dy Li O Li Dy O Li Dy O O O Li O Dy O", "tags": "0001001101111000001110110011010100000101011001001011111111001111100000001122122121212221211112212222221121111222212211221121211222112111121211121111111111111111", "positions_angstrom": [[3.497, 2.172, 6.101], [4.709, 10.22, 8.428], [0.591, 2.062, 8.463], [7.43, 2.559, 9.196], [2.102, 1.363, 6.111], [1.678, 7.81, 5.003], [0.898, 2.195, 10.018], [2.923, 3.872, 10.832], [9.574, 1.588, 8.119], [8.714, 0.523, 10.336], [6.857, 4.023, 9.587], [8.518, 4.91, 12.111], [5.428, 3.96, 10.306], [1.025, 2.388, 5.446], [9.637, 4.157, 6.194], [4.038, 8.484, 5.655], [7.383, 0.137, 8.07], [5.687, 0.768, 6.261], [4.407, 5.761, 11.997], [4.424, 4.199, 11.536], [10.4, 6.052, 10.076], [10.448, 8.305, 8.736], [4.686, 1.026, 9.488], [7.901, 4.689, 10.62], [1.365, 6.654, 7.384], [8.922, 6.267, 7.815], [8.301, 7.746, 9.993], [2.395, 7.992, 9.647], [2.509, 8.99, 5.761], [9.238, 9.22, 12.174], [2.26, 10.498, 5.236], [3.323, 1.293, 10.326], [4.19, 7.248, 8.032], [8.236, 1.189, 8.938], [9.948, 6.637, 5.468], [6.011, 10.142, 7.402], [7.526, 5.428, 5.774], [3.962, 8.054, 9.389], [5.747, 3.474, 6.176], [3.492, 7.608, 13.528], [4.978, 2.168, 6.716], [8.545, 6.589, 12.322], [9.987, 4.06, 12.156], [4.911, 2.234, 8.359], [9.001, 5.64, 6.323], [7.334, 0.556, 12.6], [5.216, 6.1, 6.136], [1.629, 1.094, 7.66], [0.146, 2.703, 12.895], [0.963, 3.523, 7.823], [3.802, 6.041, 13.551], [9.531, 6.988, 9.172], [6.057, 10.207, 12.012], [2.255, 2.39, 10.875], [8.221, 8.015, 11.576], [4.924, 8.403, 10.484], [4.805, 3.242, 12.736], [0.354, 3.05, 14.423], [6.573, 4.87, 8.229], [2.074, 9.091, 7.314], [4.766, 10.134, 12.946], [5.772, 0.577, 10.605], [9.758, 1.373, 12.648], [1.651, 2.254, 12.361], [8.797, 0.318, 11.935], [6.244, 4.941, 6.622], [4.938, 7.596, 6.664], [1.471, 7.997, 8.309], [6.199, 8.6, 6.936], [1.042, 6.544, 5.785], [1.518, 5.007, 5.501], [0.704, 3.779, 6.221], [10.031, 9.237, 18.35], [1.109, 6.711, 15.138], [6.56, 6.778, 20.629], [10.06, 4.255, 20.439], [6.607, 4.001, 18.293], [8.309, 5.662, 20.921], [8.305, 9.542, 22.375], [8.345, 10.618, 18.828], [6.56, 4.253, 20.437], [10.06, 7.678, 16.998], [3.059, 6.777, 20.631], [9.685, 10.278, 16.605], [4.809, 5.663, 20.921], [1.308, 0.415, 20.907], [8.312, 7.103, 22.441], [6.79, 2.657, 16.6], [10.058, 1.534, 20.621], [6.586, 10.58, 16.831], [8.422, 7.143, 15.068], [2.389, 3.037, 16.335], [4.873, 5.404, 18.737], [4.807, 9.542, 22.379], [4.809, 7.102, 22.444], [1.365, 5.409, 18.823], [6.556, 9.506, 20.426], [4.807, 4.289, 22.39], [10.059, 6.78, 20.619], [4.807, 1.847, 22.436], [10.059, 9.509, 20.424], [6.56, 8.252, 22.012], [4.772, 6.594, 17.105], [4.814, 10.644, 18.771], [3.059, 9.503, 20.425], [8.105, 6.752, 16.978], [10.094, 3.831, 18.338], [1.302, 2.823, 18.664], [9.904, 2.424, 16.84], [1.308, 5.663, 20.92], [10.059, 8.25, 22.006], [1.31, 4.289, 22.392], [1.308, 1.846, 22.438], [6.365, 7.823, 16.75], [3.059, 8.252, 22.012], [3.058, 1.53, 20.62], [2.592, 4.982, 13.68], [4.995, 1.351, 16.904], [10.059, 2.996, 22.019], [6.558, 2.995, 22.018], [3.161, 7.984, 16.616], [1.483, 4.487, 15.28], [8.308, 4.288, 22.394], [4.716, 2.919, 18.156], [3.057, 4.253, 20.436], [4.717, 8.069, 18.588], [1.334, 9.973, 14.829], [4.807, 0.414, 20.905], [1.304, 7.102, 22.441], [6.558, 1.53, 20.623], [8.3, 1.336, 17.232], [2.885, 3.921, 18.286], [8.308, 1.847, 22.44], [3.076, 9.354, 18.317], [1.254, 10.604, 18.562], [6.506, 5.259, 16.667], [1.402, 8.163, 18.604], [1.307, 9.541, 22.378], [1.381, 6.73, 17.214], [8.308, 0.416, 20.906], [8.334, 5.341, 18.592], [8.188, 8.137, 18.498], [6.452, 9.202, 18.342], [3.059, 2.996, 22.015], [3.002, 5.401, 16.77], [1.163, 1.14, 16.525], [1.024, 5.149, 11.062], [8.236, 2.79, 18.695], [4.323, 1.573, 13.328], [10.229, 8.353, 14.888], [0.088, 5.003, 16.723], [4.714, 8.076, 12.227], [3.31, 9.367, 14.773], [6.769, 8.665, 12.0], [4.808, 1.86, 15.033], [7.582, 4.454, 13.331], [7.163, 6.364, 14.018], [3.319, 10.645, 16.675], [5.964, 3.722, 14.697], [5.01, 5.767, 14.626]]}, "notes_on_the_results": {"known_limit": "Where our DFT code holds a lanthanide's 4f shell in the core, it uses pslibrary's PAW files with an added f projector. That projector was set by agreement with VASP, so a repeat in VASP isn't wholly independent. "}, "run_times": ["melt and quench of 2 cells with the learned potential PET-MAD, 64 runs (160 atoms): 2,082 to 7,195 s each on 4 vCPUs (AMD EPYC, Intel Xeon).", "r²SCAN relaxation in our DFT code, 128 runs (160 atoms): 103 to 866 s each on 16 vCPUs (AMD EPYC, Intel Xeon).", "HSE06 single point in our DFT code, 4 runs (160 atoms): 633 to 886 s each on 16 vCPUs (AMD EPYC, Intel Xeon)."]}